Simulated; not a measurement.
{"formula": "Tm2NCl3", "space_group": "C2/m", "property": "electric field gradients and quadrupole couplings", "method": {"name": "r²SCAN+rVV10", "program": "our DFT code", "known_error": "In our tests on 74 crystals, 83 quadrupole couplings of various elements lay typically 10% from the measured ones, and within 25% four times in five, though small ones can be far off."}, "notes": ["The gradients are for atoms at rest. Vzz is the tensor's principal value of largest size. A coupling is the size of eQVzz/h, for the isotope's tabulated quadrupole moment Q (Stone, IAEA, INDC(NDS)-0833, 2021). A site's number counts its element's sites in the structure's order.", "Any hyperfine field from the 4f moments of Tm is left out.", "The remaining notes are on the crystal's structure and ground state.", "Tm is calculated as trivalent, with its 4f electrons held in the core, so their moment and levels are left out. Its PAW file is pslibrary's, regenerated with an added f projector that was set by agreement with VASP.", "Tm's empty 4f level may really lie below the conduction band, and narrow the gap.", "The gap in r²SCAN+rVV10 is usually too narrow, unless a real 4f level lies inside it."], "caution": "Some of these results are doubtful; see the notes after them.", "structure": {"cell": {"a": 15.333, "b": 3.727, "c": 10.247, "beta": 119.84}, "sites": [["Tm", "4i", 0.0876, 0, 0.4524], ["Tm", "4i", 0.3634, 0, 0.2066], ["N", "4i", 0.0764, 0, 0.6575], ["Cl", "4i", 0.1622, 0, 0.0161], ["Cl", "4i", 0.2731, 0, 0.3857], ["Cl", "4i", 0.4486, 0, 0.7577]], "relaxed_in": "r²SCAN+rVV10", "starting_structure": "a calculated one, made by putting other elements into a structure from the Materials Project or the Crystallography Open Database and relaxing it with the learned potential PET-OMat"}, "values": {"sites": {"Tm1": {"Vzz_1e21_V_per_m2": null}, "Tm2": {"Vzz_1e21_V_per_m2": null}, "N": {"Vzz_1e21_V_per_m2": 1.75, "asymmetry": 0.38, "isotope": "14N", "quadrupole_coupling_size_MHz": 0.867, "highest_NQR_line_MHz": 0.733}, "Cl1": {"Vzz_1e21_V_per_m2": -2.78, "asymmetry": 0.34, "Vzz_axis": "at 64° to its shortest bond (to Tm)", "isotope": "35Cl", "quadrupole_coupling_size_MHz": 5.48, "highest_NQR_line_MHz": 2.79}, "Cl2": {"Vzz_1e21_V_per_m2": 3.88, "asymmetry": 0.09, "Vzz_axis": "at 52° to its shortest bond (to Tm)", "isotope": "35Cl", "quadrupole_coupling_size_MHz": 7.66, "highest_NQR_line_MHz": 3.84}, "Cl3": {"Vzz_1e21_V_per_m2": 2.79, "asymmetry": 0.23, "Vzz_axis": "along c", "isotope": "35Cl", "quadrupole_coupling_size_MHz": 5.51, "highest_NQR_line_MHz": 2.78}}}, "ground_state": {"method": "r²SCAN+rVV10", "program": "our DFT code", "energy_above_hull_meV_per_atom": 0, "magnetic_order_without_4f_moments": "none"}, "notes_on_the_results": {"notes": ["In 10²¹ V/m², Vzz comes out as +23.0 (asymmetry 0.60) at Tm1 and −21.5 (asymmetry 0.95) at Tm2. That isn't given as a value, since the 4f electrons are frozen as a round shell, which leaves out their own gradient.", "By Löwdin's projections, Cl1's p orbital along the axis of Vzz holds 1.85 electrons, and the two across it 1.80 each on average; Cl2's p orbital along the axis of Vzz holds 1.77 electrons, and the two across it 1.82 each on average; Cl3's p orbital along the axis of Vzz holds 1.78 electrons, and the two across it 1.80 each on average. These counts move charge from anions to cations, so they compare only between sites with like neighbours, and to about 0.03 electron. In our tests an imbalance of under 0.2 electron followed the gradient poorly.", "Where the asymmetry is near 1, Vzz's sign and axis say little.", "The remaining notes are on the crystal's structure and ground state.", "The crystal's strongest bonds, judged by their lengths, formed layers before its relaxation, and now form a three-dimensional network."]}, "run_times": {"this_property": ["Our DFT code, r²SCAN+rVV10 single point with electric field gradients (12 atoms, 160 k-points): 12 s on 16 vCPUs (Intel Xeon).", "Our DFT code, r²SCAN+rVV10 single point (12 atoms, 160 k-points): 15 s on 16 vCPUs (Intel Xeon).", "Together these used 7.2 vCPU-minutes."]}}